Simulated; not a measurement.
{"formula": "V5WAl2", "space_group": "P-4m2", "property": "Bader charges", "method": {"name": "r²SCAN, with Bader's analysis of the density", "program": "our DFT code", "known_error": "In our tests on over 100 crystals, our DFT code's and VASP's mean charges of an element differed by 0.01 e in the median, and by about 0.3 e at most, in perchlorates, where our DFT code's match a calculation with all the electrons."}, "notes": ["Sites are numbered by element in the order of the structure's list, and are given only where an element's atoms differ by 0.05 e or more.", "A Bader charge is not an oxidation state: in a salt it's usually smaller, and in an alloy it also counts how the atoms share the space.", "Our own script averages the atoms' charges, and gives any maximum of the density on a bond between two like atoms of a non-metal or metalloid to those atoms.", "Electrons between the atoms, as in an electride, count as an atom's unless the density has a maximum there.", "The values leave out spin–orbit coupling.", "The remaining notes are on the crystal's structure and ground state.", "r²SCAN can give a metal moments that are too large, or that the real one lacks, and can choose the wrong order."], "structure": {"cell": {"a": 4.753, "c": 4.965}, "sites": [["V", "1a", 0, 0, 0], ["V", "4k", 0.2384, 0.5, 0.2616], ["W", "1d", 0, 0, 0.5], ["Al", "2g", 0, 0.5, 0.7599]], "relaxed_in": "r²SCAN", "starting_structure": "a calculated one from the Open Quantum Materials Database"}, "values": {"mean_charges_e": {"V": 0.32, "W": -2.2, "Al": 0.29}, "charges_of_unlike_sites_e": {"V1": 0.49, "V2": 0.28}, "mean_basin_volumes_Å3": {"V": 12.7, "W": 24.4, "Al": 12.2}}, "ground_state": {"method": "r²SCAN", "program": "our DFT code", "energy_above_hull_meV_per_atom": 84, "magnetic_order": "antiferromagnetic"}, "run_times": {"this_property": ["Our DFT code, r²SCAN single point with Bader charges (16 atoms, 384 k-points, spin-polarised): 67 s on 16 vCPUs (AMD EPYC)."]}}